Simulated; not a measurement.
{"formula": "KIrZnH6", "space_group": "P312", "property": "phonon spectrum", "method": {"name": "harmonic phonons by finite displacements in r²SCAN", "program": "Our DFT code for the forces and phonopy 4.13 for the interpolation, with our own scripts for the force constants and sums", "known_error": "In our tests of r²SCAN, 11 of 136 crystals with a measured structure had an imaginary mode, and in 7 crystals whose lowest mode was at 20i to 73i cm⁻¹, VASP's lay within 9 cm⁻¹ of it."}, "notes": ["The force constants are from frozen waves at 8 distinct wavevectors, on a superlattice that is at least 14 Å across.", "The LO–TO splitting is from Born charges and ε∞ found by perturbation theory in our DFT code with r²SCAN.", "The zone's boundary is listed only where a wave doubles the cell.", "The dispersion's lines are in the reciprocal axes of the conventional cell, and run from Γ up to the wave that doubles the primitive cell. A point with * is interpolated, which is least sure for the lowest branches, and can make a real mode imaginary. At ζ = 0 the longitudinal modes have their shift for that direction. A mode with * that lies below the lowest calculated one may be the interpolation's own error.", "A negative frequency is an imaginary one.", "Wavevectors q are in the reciprocal axes of the conventional cell.", "The values leave out spin–orbit coupling.", "The remaining notes are on the crystal's structure and ground state.", "The gap in r²SCAN is typically 20 to 30% too narrow, by our tests.", "With spin–orbit coupling a gap in r²SCAN is usually too narrow, so it needn't be nearer the real one than the gap without."], "caution": "Some of these results are doubtful; see the notes after them.", "structure": {"cell": {"a": 4.606, "c": 5.842}, "sites": [["K", "1a", 0, 0, 0], ["Ir", "1d", "1/3", "2/3", 0.5], ["Zn", "1f", "2/3", "1/3", 0.5], ["H", "6l", 0.0491, 0.3747, 0.3291]], "relaxed_in": "r²SCAN", "starting_structure": "a calculated one from the Alexandria database"}, "values": {"has_imaginary_modes": true, "most_imaginary_frequency_cm-1": -47, "most_imaginary_at": "q = (1/3, 1/3, 1/3)", "highest_frequency_cm-1": 2142, "optical_frequencies_at_gamma_cm-1": [65, 65, 108, 128, 156, 156, 303, 303, 400, 640, 640, 688, 840, 840, 884, 907, 925, 925, 1785, 1785, 1834, 2122, 2122, 2139], "frequencies_at_zone_boundary_cm-1": {"M": [-32, 54, 65, 104, 109, 130, 138, 157, 184, 236, 291, 321, 630, 656, 673, 857, 861, 867, 893, 927, 933, 1786, 1800, 1843, 2125, 2128, 2140], "L": [-3, 59, 74, 82, 110, 121, 138, 156, 185, 236, 294, 325, 630, 655, 673, 857, 864, 867, 893, 927, 933, 1788, 1805, 1828, 2125, 2129, 2140], "A": [22, 22, 58, 65, 65, 118, 158, 158, 167, 301, 301, 395, 640, 640, 688, 839, 839, 889, 908, 926, 926, 1783, 1783, 1868, 2122, 2122, 2140]}, "dispersion_cm-1": {"(ζ, 0, 0)": {"ζ = 0": [0, 0, 0, 65, 82, 108, 128, 156, 210, 303, 306, 400, 640, 658, 688, 840, 845, 884, 907, 925, 926, 1785, 1834, 1866, 2122, 2123, 2139], "ζ = 1/4*": [13, 45, 64, 89, 94, 111, 123, 157, 199, 288, 315, 342, 635, 655, 682, 848, 850, 881, 900, 926, 929, 1789, 1819, 1850, 2123, 2125, 2142], "ζ = 1/2": [-32, 54, 65, 104, 109, 130, 138, 157, 184, 236, 291, 321, 630, 656, 673, 857, 861, 867, 893, 927, 933, 1786, 1800, 1843, 2125, 2128, 2140]}, "(ζ, ζ, 0)": {"ζ = 0": [0, 0, 0, 65, 82, 108, 128, 156, 210, 303, 306, 400, 640, 658, 688, 840, 845, 884, 907, 925, 926, 1785, 1834, 1866, 2122, 2123, 2139], "ζ = 1/3*": [-54, 90, 92, 92, 108, 130, 132, 161, 180, 207, 294, 314, 648, 649, 660, 853, 856, 879, 895, 918, 937, 1784, 1799, 1844, 2122, 2131, 2140], "ζ = 1/2": [-32, 54, 65, 104, 109, 130, 138, 157, 184, 236, 291, 321, 630, 656, 673, 857, 861, 867, 893, 927, 933, 1786, 1800, 1843, 2125, 2128, 2140]}, "(0, 0, ζ)": {"ζ = 0": [0, 0, 0, 65, 65, 116, 156, 156, 162, 303, 303, 402, 640, 640, 688, 840, 840, 890, 907, 925, 925, 1785, 1785, 1868, 2122, 2122, 2139], "ζ = 1/24*": [-3, 5, 8, 62, 68, 116, 155, 156, 162, 303, 303, 402, 640, 640, 688, 840, 840, 890, 907, 925, 925, 1785, 1785, 1868, 2122, 2122, 2139], "ζ = 1/4*": [14, 16, 41, 53, 77, 117, 154, 159, 165, 301, 302, 398, 640, 640, 688, 839, 840, 890, 907, 925, 926, 1783, 1785, 1868, 2121, 2123, 2139], "ζ = 1/2": [22, 22, 58, 65, 65, 118, 158, 158, 167, 301, 301, 395, 640, 640, 688, 839, 839, 889, 908, 926, 926, 1783, 1783, 1868, 2122, 2122, 2140]}}, "density_of_states": {"bin_width_cm-1": 200, "percent_of_modes": [31, 11, 0, 11, 22, 0, 0, 0, 5, 6, 11], "percent_imaginary": 1.8}, "mean_frequency_cm-1": null, "zero_point_energy_meV_per_atom": null, "vibrational_entropy_J_per_K_mol_atoms": null, "isochoric_heat_capacity_J_per_K_mol_atoms": null}, "ground_state": {"method": "r²SCAN", "program": "our DFT code", "energy_above_hull_meV_per_atom": 0, "magnetic_order": "none"}, "notes_on_the_results": {"notes": ["There are imaginary modes at 4 of the 8 wavevectors that were calculated. The lowest calculated mode is 47i cm⁻¹ at q = (1/3, 1/3, 1/3). It has 69% of its kinetic energy on Ir and 24% on H. H moves furthest. So the crystal would distort at 0 K, unless zero-point motion prevents it. Heat can make such a structure stable, which harmonic phonons can't show.", "The optical frequencies at Γ are without the shift of the longitudinal modes, which takes none above the highest.", "The sums over the modes don't count as values, since they need every mode to be real. With every imaginary mode, which is 1.7% of all, taken as a real one of the same size, the sums over the zone give a mean frequency of 776 cm⁻¹, a zero-point energy of 144.4 meV per atom, and at 298 K an entropy of 18.4 and a heat capacity of 13.2 J/(K·mol of atoms). The lowest gap in the spectrum runs from 402 to 630 cm⁻¹."]}, "run_times": {"this_property": ["Our DFT code, r²SCAN single point, 13 runs (9 atoms, 192 k-points): 15 to 24 s each on 4 vCPUs (Intel Xeon), summing to 4.9 min.", "Our DFT code, r²SCAN single point, 77 runs: from 4 s (18 atoms, 96 k-points) to 44 s (54 atoms, 32 k-points) on 16 vCPUs, summing to 19 min.", "Our DFT code, r²SCAN DFPT permittivity and Born charges with their ground state (9 atoms, 81 k-points, further k-points of its own for the field's response): 20 s on 4 vCPUs (Intel Xeon).", "phonopy, phonon spectrum and thermal properties from given force constants (9 atoms): 4 s on 4 vCPUs (Intel Xeon).", "phonopy, phonon density of states from given force constants (9 atoms): 3 s on 4 vCPUs (Intel Xeon).", "phonopy, phonon dispersion from given force constants (9 atoms): 2 s on 4 vCPUs (Intel Xeon).", "Together these used 5.3 vCPU-hours."]}}